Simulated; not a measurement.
{"formula": "CeRhAl", "space_group": "Pnma", "property": "dilute substitutional solute", "of": {"solute": "Cu"}, "method": {"name": "r²SCAN supercell, relaxed in a fixed cell and corrected for its strain", "program": "dft", "known_error": "In pure non-magnetic metals, plain r²SCAN missed 22 measured heats of solution by 0.13 eV on average and up to 0.5, 32 changes of volume by 0.6 Å³ and up to 3.8, with transition metals' the worst, and 18 bindings with a vacancy by 0.07 eV and up to 0.2, and all three heats at saturation were 0.3 to 0.7 eV too high; no compound was checked; no magnet was checked in this functional."}, "notes": ["One atom of Cu took the place of one of Rh or Al or Ce in a ferromagnetic supercell of 96 atoms that repeats every 11.1 Å, and the atoms were relaxed in the fixed cell. Each of six unlike sites was calculated.", "An element's sites are numbered in the order in which the structure lists them.", "The remaining notes are on the crystal's structure and ground state.", "r²SCAN leaves the 4f electron of trivalent Ce at the Fermi level, which can make an insulator a metal. A partly filled 4f shell has several states in r²SCAN, and a calculation can end in one that is up to 0.1 eV per atom above the lowest.", "r²SCAN can give a metal moments that are too large, or that the real one lacks, and can choose the wrong order."], "caution": "The crystal's structure or ground state is in some doubt; see the notes after the results.", "values": {"replaces": "Rh", "site": ["Rh", "4c", 0.2664, 0.25, 0.8174], "heat_of_solution_from_its_element_eV": -0.32, "chemical_potential_of_the_replaced_atom_for_that_heat_from_its_element_eV": -1.78, "heat_of_solution_at_saturation_eV": -0.05, "change_of_volume_Å3_per_solute_atom": 0.7}, "structure": {"cell": {"a": 7.108, "b": 4.236, "c": 15.767}, "sites": [["Ce", "4c", 0.026, 0.25, 0.2201], ["Ce", "4c", 0.1536, 0.25, 0.4403], ["Rh", "4c", 0.2114, 0.25, 0.0777], ["Rh", "4c", 0.2664, 0.25, 0.8174], ["Al", "4c", 0.0069, 0.25, 0.9392], ["Al", "4c", 0.1481, 0.25, 0.6499]], "relaxed_in": "r²SCAN", "starting_structure": "a calculated one from the Materials Project"}, "ground_state": {"method": "r²SCAN", "program": "dft", "energy_above_hull_meV_per_atom": 0, "magnetic_order": "ferromagnetic", "kind_of_order_is_decided_in_this_method": false}, "notes_on_the_results": {"notes": ["Its heat of solution on Rh2 is −0.32 eV, counted from fcc Cu (space group Fm-3m), so dissolving it gives off heat. That is for the growth of the host that favours the solute most, with a chemical potential, counted from the element at 0 K, of −1.78 eV for Rh, in equilibrium with solid Ce₂RhAl (structure by analogy) and solid Ce₂RhAl₃ from Alexandria. The heat would be −0.17 eV on Rh1, 0.08 eV on Al1, 0.29 eV on Al2, 1.69 eV on Ce2 and 2.21 eV on Ce1, in the growth that favours each. So those differences needn't be site preferences. The Cu prefers the site of Rh2 to that of Al1 by 0.73 eV where the host is grown poorest in Rh, and the site of Al1 to that of Rh2 by 0.10 eV where it is poorest in Al or Ce. At saturation the heat on Rh2 is −0.05 eV, with chemical potentials, counted from the elements at 0 K, of −0.23 eV for Cu and −1.74 eV for Rh, in equilibrium with solid Ce₂RhAl (structure by analogy) and solid Ce₂Cu₅Al₅ from Alexandria. That heat depends on how stable solid Ce₂RhAl and solid Ce₂Cu₅Al₅ really are, for which only a predicted structure was used. With little or no cost even then, it may dissolve far beyond the dilute limit, or form a compound that isn't listed.", "With the Cu on Rh2, relaxing moves the nearest atoms: 3 Al by 0.01 Å inwards; 6 Ce by 0.03 Å outwards on average. The Cu ends 0.04 Å off the site, and as nearest neighbours has 3 Al at 2.64 to 2.79 Å and 6 Ce at 2.98 to 3.05 Å. By the cell's stress and the host's bulk modulus, each atom of Cu would swell the crystal by 0.7 Å³, or 3% of a mean atom's volume. The Cu has next to no moment. It changes the crystal's net moment by −1.20 μB.", "On Rh1 the Cu would change the volume by −0.7 Å³, and has 5 Al at 2.55 to 2.65 Å and 1 Ce at 2.85 Å. On Al1 it would change the volume by −3.0 Å³, and has 4 Rh at 2.64 to 2.92 Å, 3 Al at 2.76 to 2.86 Å and 3 Ce at 3.01 to 3.16 Å. On Al2 it would change the volume by −2.7 Å³, and has 4 Rh at 2.64 to 2.92 Å, 1 Al at 2.96 Å and 2 Ce at 3.16 Å. On Ce2 it would change the volume by −10.3 Å³, ends 0.82 Å off the site, and has 3 Rh at 2.66 to 2.70 Å, 2 Al at 2.73 Å and 1 Ce at 2.91 Å.", "No site between the atoms was calculated. Each cell was relaxed again after the Cu had been pushed 0.3 Å off its place, so that no symmetry could hold it. That gained no more than 0.02 eV. A lower form may still have been missed. Zero-point motion and the entropy of vibrations are left out.", "The remaining notes are on the crystal's structure and ground state.", "The magnetic order is undecided, since the lowest states are too close to rank with confidence."]}, "run_times": {"this_property": ["Choice of a supercell: 1 s on 16 vCPUs (AMD EPYC).", "r²SCAN single point (24 atoms, 384 k-points, spin-polarised): 6.0 min on 4 vCPUs (Intel Xeon Platinum 8488C).", "r²SCAN single point, 14 runs (spin-polarised): from 1.8 min (24 atoms, 384 k-points) to 6.3 min (96 atoms, 8 k-points) on 16 vCPUs, summing to 55 min.", "r²SCAN single point, 6 runs (96 atoms, 96 k-points, spin-polarised): 9.1 to 25 min each on 32 vCPUs, summing to 1.9 h.", "r²SCAN relaxation in a fixed cell, 18 runs (96 atoms, 8 k-points, spin-polarised): from 2.6 min (4 steps) to 13 min (5 steps) on 16 vCPUs, summing to 2.0 h.", "Together these used 108 vCPU-hours.", "Its runs, timed or not, include those on the perfect crystal, but not any shared ones behind its elements' energies and its competing phases."]}}